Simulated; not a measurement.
{"formula": "MgZn2TeO6", "space_group": "C2/c", "property": "phonon spectrum", "method": {"name": "harmonic phonons by finite displacements in r²SCAN", "program": "The DFT code for the forces and phonopy 4.13 for the interpolation, with our own scripts for the force constants and sums", "known_error": "In our tests of r²SCAN on insulators without moments, the highest optical frequency at Γ, without any longitudinal shift, was typically 1.3% from the measured one (91 crystals) and the entropy at 298 K 1.2% (62), with nine in ten within about 6 and 4%, but one soft polar mode was 30% too low."}, "notes": ["The force constants are from frozen waves at 6 distinct wavevectors, on a superlattice that is at least 11 Å across.", "The LO–TO splitting is from Born charges and ε∞ found by perturbation theory with r²SCAN.", "The optical frequencies at Γ are without the shift of the longitudinal modes.", "The sums over the modes are given whether or not the crystal survives to each temperature, and leave out anharmonicity and thermal expansion.", "An instability between the calculated wavevectors could be missed, as could a weak one to a uniform strain.", "The Debye temperature is that of a Debye spectrum with the same mean frequency, and can lie far from the usual one, which rests on the sound waves.", "The dispersion's lines are in the reciprocal axes of the conventional cell, and run from Γ up to the wave that doubles the primitive cell. A point with * is interpolated, which is least sure for the lowest branches, and can make a real mode imaginary. At ζ = 0 the longitudinal modes have their shift for that direction.", "Wavevectors q are in the reciprocal axes of the conventional cell.", "The values leave out spin–orbit coupling.", "The remaining notes are on the crystal's structure and ground state.", "The gap of an oxide of Zn, Cd, In or tetravalent Sn in r²SCAN is often half the real one."], "caution": "The crystal's structure or ground state is in some doubt; see the notes after the results.", "structure": {"cell": {"a": 10.676, "b": 8.865, "c": 5.637, "beta": 110.11}, "sites": [["Mg", "4e", 0, 0.0944, 0.25], ["Zn", "8f", 0.2052, 0.4227, 0.1463], ["Te", "4e", 0, 0.7435, 0.25], ["O", "8f", 0.0877, 0.2493, 0.1061], ["O", "8f", 0.1054, 0.089, 0.6781], ["O", "8f", 0.1362, 0.4029, 0.7661]], "relaxed_in": "r²SCAN", "starting_structure": "a calculated one from the Alexandria database"}, "values": {"has_imaginary_modes": false, "highest_frequency_cm-1": 766, "optical_frequencies_at_gamma_cm-1": [80, 87, 95, 110, 127, 135, 142, 144, 150, 169, 170, 171, 188, 200, 211, 219, 220, 237, 239, 253, 272, 286, 291, 305, 319, 341, 342, 346, 361, 365, 367, 405, 413, 423, 425, 427, 450, 450, 479, 515, 523, 559, 566, 575, 578, 635, 641, 650, 657, 663, 677, 692, 694, 724, 736, 742, 748], "highest_longitudinal_frequency_at_gamma_cm-1": 766, "frequencies_at_zone_boundary_cm-1": {"q = (1, 0, 0)": [45, 68, 79, 86, 92, 114, 124, 127, 135, 155, 163, 167, 167, 172, 175, 189, 195, 209, 236, 240, 242, 243, 255, 274, 283, 296, 298, 301, 315, 336, 341, 351, 357, 372, 399, 412, 418, 420, 427, 458, 459, 490, 509, 519, 552, 568, 606, 617, 618, 651, 656, 670, 673, 684, 694, 708, 723, 750, 758, 759], "q = (1/2, 1/2, 0)": [55, 64, 82, 89, 90, 110, 118, 129, 133, 137, 156, 157, 162, 163, 178, 182, 195, 201, 221, 234, 243, 252, 259, 277, 283, 296, 309, 310, 320, 335, 352, 359, 360, 371, 396, 405, 417, 428, 441, 446, 457, 504, 511, 521, 567, 567, 588, 616, 633, 644, 663, 664, 675, 686, 700, 702, 724, 742, 747, 764], "q = (1/2, 1/2, 1/2)": [58, 68, 81, 85, 97, 111, 114, 124, 141, 143, 152, 156, 164, 179, 180, 186, 204, 214, 217, 230, 236, 244, 256, 258, 282, 288, 298, 299, 331, 332, 359, 372, 377, 379, 404, 410, 420, 424, 442, 447, 465, 474, 512, 527, 558, 573, 595, 596, 628, 638, 645, 675, 677, 687, 689, 706, 729, 736, 751, 761], "q = (0, 0, 1/2)": [59, 59, 86, 86, 102, 102, 108, 108, 130, 130, 141, 141, 169, 169, 180, 180, 202, 202, 220, 220, 224, 224, 277, 277, 283, 283, 304, 304, 340, 340, 371, 371, 376, 376, 410, 410, 418, 418, 457, 457, 480, 480, 521, 521, 562, 562, 579, 579, 636, 636, 663, 663, 679, 679, 699, 699, 737, 737, 747, 747], "q = (1, 0, 1/2)": [77, 77, 94, 94, 107, 107, 126, 126, 135, 135, 161, 161, 175, 175, 189, 189, 197, 197, 226, 226, 247, 247, 270, 270, 282, 282, 298, 298, 324, 324, 359, 359, 382, 382, 399, 399, 416, 416, 447, 447, 456, 456, 518, 518, 583, 583, 604, 604, 626, 626, 649, 649, 689, 689, 696, 696, 737, 737, 757, 757]}, "dispersion_cm-1": {"(ζ, 0, 0)": {"ζ = 0": [0, 0, 0, 80, 87, 97, 110, 127, 135, 144, 150, 155, 170, 171, 177, 188, 200, 211, 219, 232, 237, 239, 253, 272, 286, 291, 306, 319, 342, 346, 352, 361, 366, 367, 405, 413, 423, 425, 430, 450, 456, 479, 515, 523, 559, 575, 578, 635, 641, 649, 657, 663, 670, 692, 692, 694, 724, 742, 748, 762], "ζ = 1/2*": [30, 42, 84, 92, 95, 105, 116, 118, 133, 136, 147, 151, 169, 172, 186, 190, 196, 201, 231, 231, 242, 244, 253, 278, 283, 297, 301, 310, 337, 339, 347, 356, 360, 366, 401, 414, 422, 424, 426, 455, 457, 484, 513, 521, 557, 572, 591, 622, 632, 651, 659, 669, 669, 688, 694, 701, 724, 745, 755, 761], "ζ = 1": [45, 68, 79, 86, 92, 114, 124, 127, 135, 155, 163, 167, 167, 172, 175, 189, 195, 209, 236, 240, 242, 243, 255, 274, 283, 296, 298, 301, 315, 336, 341, 351, 357, 372, 399, 412, 418, 420, 427, 458, 459, 490, 509, 519, 552, 568, 606, 617, 618, 651, 656, 670, 673, 684, 694, 708, 723, 750, 758, 759]}, "(0, ζ, 0)": {"ζ = 0": [0, 0, 0, 80, 87, 95, 110, 127, 140, 142, 144, 150, 169, 170, 177, 188, 200, 211, 219, 220, 237, 239, 261, 272, 286, 305, 306, 319, 341, 342, 346, 364, 365, 367, 405, 413, 423, 426, 427, 450, 450, 515, 523, 524, 559, 566, 578, 635, 638, 641, 650, 663, 677, 688, 694, 712, 724, 736, 742, 766], "ζ = 1/2*": [49, 62, 81, 88, 108, 112, 113, 117, 138, 139, 148, 149, 165, 175, 176, 182, 195, 208, 225, 231, 242, 254, 258, 274, 282, 295, 304, 313, 316, 339, 356, 357, 359, 372, 399, 400, 421, 429, 439, 444, 457, 506, 517, 521, 559, 574, 586, 619, 625, 652, 655, 667, 671, 684, 697, 708, 724, 747, 747, 762], "ζ = 1": [45, 68, 79, 86, 92, 114, 124, 127, 135, 155, 163, 167, 167, 172, 175, 189, 195, 209, 236, 240, 242, 243, 255, 274, 283, 296, 298, 301, 315, 336, 341, 351, 357, 372, 399, 412, 418, 420, 427, 458, 459, 490, 509, 519, 552, 568, 606, 617, 618, 651, 656, 670, 673, 684, 694, 708, 723, 750, 758, 759]}, "(0, 0, ζ)": {"ζ = 0": [0, 0, 0, 80, 87, 96, 110, 127, 135, 144, 146, 150, 170, 171, 185, 188, 200, 217, 219, 230, 237, 239, 253, 272, 286, 291, 310, 319, 342, 346, 347, 361, 367, 371, 405, 413, 423, 425, 448, 450, 479, 504, 515, 523, 559, 568, 575, 578, 635, 641, 657, 663, 673, 692, 694, 719, 724, 741, 742, 748], "ζ = 1/4*": [37, 46, 60, 84, 87, 106, 111, 119, 122, 140, 143, 144, 173, 176, 176, 188, 195, 209, 217, 226, 232, 244, 256, 277, 280, 296, 301, 311, 339, 339, 358, 368, 369, 394, 397, 404, 419, 425, 451, 454, 478, 494, 517, 524, 561, 564, 576, 582, 637, 642, 649, 671, 674, 686, 693, 712, 729, 739, 746, 749], "ζ = 1/2": [59, 59, 86, 86, 102, 102, 108, 108, 130, 130, 141, 141, 169, 169, 180, 180, 202, 202, 220, 220, 224, 224, 277, 277, 283, 283, 304, 304, 340, 340, 371, 371, 376, 376, 410, 410, 418, 418, 457, 457, 480, 480, 521, 521, 562, 562, 579, 579, 636, 636, 663, 663, 679, 679, 699, 699, 737, 737, 747, 747]}}, "density_of_states": {"bin_width_cm-1": 40, "percent_of_modes": [0, 3, 8, 8, 8, 7, 6, 7, 5, 6, 6, 5, 3, 2, 5, 4, 5, 6, 6, 1]}, "mean_frequency_cm-1": 373, "mean_frequency_by_element_cm-1": {"Mg": 313, "Zn": 190, "Te": 255, "O": 464}, "debye_temperature_of_the_mean_frequency_K": 715, "widest_gap_cm-1": 24, "branch_groups": [{"branches": 44, "range_cm-1": [0, 527], "kinetic_energy_percent": {"O": 48, "Zn": 27, "Mg": 13, "Te": 12}}, {"branches": 16, "range_cm-1": [551, 766], "kinetic_energy_percent": {"O": 92}}], "zero_point_energy_meV_per_atom": 69.4, "vibrational_free_energy_meV_per_atom": {"50 K": 69, "100 K": 68, "200 K": 59, "298 K": 42, "600 K": -43, "1000 K": -210}, "vibrational_entropy_J_per_K_mol_atoms": {"50 K": 1.4, "100 K": 4.9, "200 K": 12.5, "298 K": 19.2, "600 K": 33.9, "1000 K": 46.0}, "isochoric_heat_capacity_J_per_K_mol_atoms": {"50 K": 2.9, "100 K": 7.6, "200 K": 14.6, "298 K": 18.6, "600 K": 22.9, "1000 K": 24.2}, "isochoric_specific_heat_at_298_K_J_per_g_K": 0.492, "mean_on_site_force_constant_N_per_m": {"Mg": 167, "Zn": 191, "Te": 738, "O": 240}, "rms_displacement_along_one_axis_at_298_K_Å": {"Mg": 0.09, "Zn": 0.092, "Te": 0.067, "O": 0.091}, "rms_displacement_along_one_axis_at_0_K_Å": {"Mg": 0.053, "Zn": 0.043, "Te": 0.03, "O": 0.056}, "rms_displacement_by_axis_at_298_K_Å": {"Mg": {"a": 0.09, "b": 0.074, "c": 0.092}, "Zn": {"a": 0.085, "b": 0.089, "c": 0.107}, "Te": {"a": 0.068, "b": 0.063, "c": 0.072}, "O": {"a": 0.094, "b": 0.088, "c": 0.093}}}, "ground_state": {"method": "r²SCAN", "program": "dft", "energy_above_hull_meV_per_atom": 89, "magnetic_order": "none"}, "notes_on_the_results": {"notes": ["The zone's boundary is listed only where a wave doubles the cell. The softest mode there has 37% of its kinetic energy on Zn, 33% on Te and 22% on O, and moves the atoms mostly along c.", "The remaining notes are on the crystal's structure and ground state.", "The crystal lies 89 meV per atom above another structure of this formula, one built by analogy with a form of Zn₂CoTeO₆, in space group C2/c too but with its atoms arranged differently."]}, "run_times": {"this_property": ["r²SCAN single point (20 atoms, 96 k-points): 49 s on 4 vCPUs (Intel Xeon).", "r²SCAN single point, 141 runs: from 7 s (20 atoms, 96 k-points) to 64 s (40 atoms, 48 k-points) on 16 vCPUs, summing to 61 min.", "r²SCAN DFPT permittivity and Born charges with their ground state (20 atoms, 60 k-points, further k-points of its own for the field's response): 34 s on 16 vCPUs (Intel Xeon).", "phonopy, phonon spectrum and thermal properties from given force constants (20 atoms): 15 s on 4 vCPUs (Intel Xeon).", "phonopy, phonon density of states from given force constants (20 atoms): 5 s on 4 vCPUs (Intel Xeon).", "phonopy, phonon dispersion from given force constants (20 atoms): 1 s on 4 vCPUs (Intel Xeon).", "Together these used 17 vCPU-hours."]}}